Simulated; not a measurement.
{"formula": "V6MnAl", "space_group": "Amm2", "property": "Bader charges", "method": {"name": "r²SCAN, with Bader's analysis of the density", "program": "our DFT code", "known_error": "In our tests on over 100 crystals, our DFT code's and VASP's mean charges of an element differed by 0.01 e in the median, and by about 0.3 e at most, in perchlorates, where our DFT code's match a calculation with all the electrons."}, "notes": ["Sites are numbered by element in the order of the structure's list, and are given only where an element's atoms differ by 0.05 e or more.", "A Bader charge is not an oxidation state: in a salt it's usually smaller, and in an alloy it also counts how the atoms share the space.", "Our own script averages the atoms' charges, and gives any maximum of the density on a bond between two like atoms of a non-metal or metalloid to those atoms.", "Electrons between the atoms, as in an electride, count as an atom's unless the density has a maximum there.", "The remaining notes are on the crystal's structure and ground state.", "r²SCAN can give a metal moments that are too large, or that the real one lacks, and can choose the wrong order."], "structure": {"cell": {"a": 4.155, "b": 5.974, "c": 8.516}, "sites": [["V", "2a", 0, 0, 0], ["V", "2b", 0.5, 0, 0.259], ["V", "4d", 0, 0.2322, 0.2576], ["V", "4e", 0.5, 0.247, 0.5084], ["Mn", "2a", 0, 0, 0.5172], ["Al", "2b", 0.5, 0, 0.7609]], "relaxed_in": "r²SCAN", "starting_structure": "a calculated one from the Alexandria database"}, "values": {"mean_charges_e": {"V": 0.19, "Mn": -0.91, "Al": -0.24}, "charges_of_unlike_sites_e": {"V1": 0.15, "V2": 0.04, "V3": 0.23, "V4": 0.25}, "mean_basin_volumes_Å3": {"V": 12.7, "Mn": 15.7, "Al": 14.0}}, "ground_state": {"method": "r²SCAN", "program": "our DFT code", "energy_above_hull_meV_per_atom": 95, "magnetic_order": "ferrimagnetic"}, "run_times": {"this_property": ["Our DFT code, r²SCAN single point with Bader charges (8 atoms, 864 k-points, spin-polarised): 71 s on 16 vCPUs (AMD EPYC)."]}}